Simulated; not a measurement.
{"formula": "BaGa2SnSe6", "space_group": "C2/c", "property": "spin–orbit splittings at the band edges", "method": {"name": "r²SCAN with spin–orbit coupling", "program": "dft", "known_error": "In our tests on 11 semiconductors with no atom heavier than tellurium, r²SCAN's split-off energies were typically 5% under the measured ones (in Carrier and Wei, arXiv:cond-mat/0403409), while its gaps are usually too narrow, and its spin splittings have had only one test against measurement (Sakano et al., arXiv:1205.3005)."}, "notes": ["The bands, and so the gap, were made self-consistent with spin–orbit coupling, with no atom moved.", "The crystal has an inversion, which with time reversal keeps every level twofold, so no band's spins are split."], "caution": "The crystal's structure or ground state is in some doubt; see the notes after the results.", "values": {"r²SCAN_gap_without_the_coupling_eV": 1.05, "r²SCAN_gap_with_the_coupling_eV": 0.95, "valence_top_at": "Γ", "conduction_bottom_at": "Γ", "valence_spin_splitting_meV": 0, "valence_spin_splitting_coefficient_α_eV_Å": 0, "conduction_spin_splitting_meV": 0, "conduction_spin_splitting_coefficient_α_eV_Å": 0}, "measured": ["Measured on BaGa2SnSe6 (trigonal, R3): band gap 1.95 eV."], "structure": {"cell": {"a": 13.845, "b": 12.475, "c": 7.22, "beta": 113.2}, "sites": [["Ba", "4e", 0, 0.1745, 0.25], ["Ga", "8f", 0.2157, 0.0868, 0.8129], ["Sn", "4e", 0, 0.6598, 0.25], ["Se", "8f", 0.1002, 0.4133, 0.1117], ["Se", "8f", 0.1313, 0.0348, 0.0278], ["Se", "8f", 0.1564, 0.2654, 0.6842]], "relaxed_in": "r²SCAN+rVV10", "starting_structure": "a calculated one from the Alexandria database"}, "ground_state": {"method": "r²SCAN+rVV10", "program": "dft", "energy_above_hull_meV_per_atom": 91, "magnetic_order": "none"}, "notes_on_the_results": {"notes": ["Without the coupling, neither edge is a threefold level that lies clear of the other bands, so no split-off energy is given.", "The remaining notes are on the crystal's structure and ground state.", "At its size, the gap in r²SCAN+rVV10 is typically 20 to 40% too narrow, by our tests, and can be under half the real one."]}, "run_times": {"this_property": ["r²SCAN single point (20 atoms, 18 k-points): 15 s on 4 vCPUs (AMD EPYC).", "r²SCAN single point (20 atoms, 75 k-points): 13 s on 16 vCPUs (Intel Xeon).", "r²SCAN single point with band energies (20 atoms, 18 k-points, bands at 65 k-points): 31 s on 16 vCPUs (Intel Xeon).", "r²SCAN single point with band energies, 3 runs (20 atoms, 18 k-points): from 14 s (bands at 5 k-points) to 18 s (bands at 10 k-points) on 4 vCPUs (AMD EPYC), summing to 46 s.", "r²SCAN+SOC single point with band energies (20 atoms, 18 k-points, with a search for the band edges over many further k-points): 25 s on 16 vCPUs (Intel Xeon).", "Together these used 22 vCPU-minutes."]}}